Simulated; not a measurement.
{"formula": "LaIr2Zn2", "space_group": "P4/mmm", "property": "pair of antisites", "of": {"defect": "Ir and Zn on each other's sites", "charge": 0}, "method": {"name": "r²SCAN supercell, relaxed in a fixed cell", "program": "dft", "known_error": "It wasn't checked against measurement; in our tests larger cells changed it by up to 0.52 eV, and may change it by more where the two atoms aren't neighbours or leave their sites."}, "notes": ["Two nearby atoms of unlike elements, from among Ir, La and Zn, were exchanged in a supercell of 50 atoms that repeats every 10.8 Å, and all atoms were relaxed in the fixed cell.", "The values leave out spin–orbit coupling."], "values": {"energy_to_exchange_two_nearby_atoms_eV": 0.82}, "structure": {"cell": {"a": 4.098, "c": 5.63}, "sites": [["La", "1a", 0, 0, 0], ["Ir", "2h", 0.5, 0.5, 0.2246], ["Zn", "2e", 0, 0.5, 0.5]], "relaxed_in": "r²SCAN", "starting_structure": "a calculated one from the Alexandria database"}, "ground_state": {"method": "r²SCAN", "program": "dft", "energy_above_hull_meV_per_atom": 40, "magnetic_order": "none"}, "notes_on_the_results": {"notes": ["The cheapest pair that stays exchanged is Ir–Zn (2.57 Å), whose exchange takes 0.82 eV.", "The mean distance to the atoms that were nearest to each site goes from 2.56 to 2.59 Å with Zn on Ir's site (2 Ir and 3 Zn) and from 2.57 to 2.61 Å with Ir on Zn's site (1 Zn and 3 Ir).", "A learned potential (PET-OMat) gave DFT its first guesses, and found no other low minimum by pushing the atoms around this pair, leaving aside any in which it goes back. Also relaxed: Ir–La (5.24 Å), 3.52 eV higher. Ir–La (3.16 Å) doesn't count, since on relaxing one of the two atoms goes back to its own site. A further pair was relaxed only with that potential, which puts La–Zn (3.48 Å) higher, though it can misrank them."]}, "run_times": {"this_property": ["The learned potential PET-OMat, relaxations of a supercell with an antisite pair, 2 runs (50 atoms): 36 s (3 defect positions) and 64 s (1 defect position) on 16 vCPUs (AMD EPYC).", "r²SCAN relaxation in a fixed cell, 5 runs (50 atoms, 3×3×3 k-mesh): from 74 s (4 steps) to 5.8 min (22 steps) on 16 vCPUs (AMD EPYC), summing to 14 min.", "r²SCAN single point, 8 runs (50 atoms): from 1.8 min (3×3×3 k-mesh, spin-polarised) to 6.2 min (192 k-points) on 16 vCPUs, summing to 24 min.", "r²SCAN single point, 2 runs (5 atoms): 5 s (270 k-points) and 15 s (1,920 k-points) on 4 vCPUs (AMD EPYC).", "Together these used 11 vCPU-hours.", "Its runs, timed or not, include those on the perfect crystal."]}}